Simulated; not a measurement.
{"formula": "ScAl7N8", "space_group": "Cm", "property": "point defect", "of": {"defect": "Zr on Sc's site"}, "method": {"name": "HSE06 supercell at one k-point, with the atoms relaxed from where r²SCAN left them after a search in PBEsol, and corrected for its size, with r²SCAN's changes of energy in a larger supercell of 128 atoms", "program": "VASP 6.6.1, with our DFT code for the band gap and the permittivities, and pydefect 0.10.1 for the correction", "known_error": "Twenty donors' levels were 0.13 eV from measured ones on average, but the eight deeper than 0.1 eV were 0.3 off and the worst 1.2; those tests had no larger supercell and no relaxation in the hybrid."}, "notes": ["Charges from +1 to −3 were calculated, in a supercell of 64 atoms whose images lie 9.8 Å apart. There, at one mean-value k-point, away from Γ, VASP relaxed 24 defect structures with PBEsol, and then, with r²SCAN, the best at each charge that the defect held. A relaxation stops, often at its first step in the second functional, once it is predicted to gain under 4 meV more in the first or 8 meV in the second, and that gain is counted. One that runs out of steps may have up to 50 meV left. The size correction (after Kumagai and Oba) uses a static permittivity of 8.4 to 10.0 by axis.", "Where Zr has a partly filled d or f shell, its levels are less sure, since its starting structures and spins are r²SCAN's, and a hybrid too can misplace such a shell.", "Only the nearest neighbours are listed, so longer bonds may be left out.", "The remaining notes are on the crystal's structure and ground state.", "The gap in r²SCAN is typically 20 to 30% too narrow, by our tests."], "caution": "Some of these results are doubtful; see the notes after them.", "values": {"host_band_gap_eV": 5.38, "stable_charges": [1, 0], "further_charges_may_be_stable": true, "transition_levels": [{"charges": "+1/0", "above_valence_band_eV": null, "below_conduction_band_eV": null}]}, "structure": {"cell": {"a": 10.037, "b": 6.321, "c": 7.426, "beta": 132.42}, "sites": [["Sc", "2a", 0, 0, 0], ["Al", "2a", 0.0914, 0, 0.6677], ["Al", "2a", 0.5068, 0, 0.0055], ["Al", "2a", 0.5827, 0, 0.6645], ["Al", "4b", 0.2544, 0.253, 0.5017], ["Al", "4b", 0.3413, 0.2476, 0.1728], ["N", "2a", 0.2063, 0, 1.0004], ["N", "2a", 0.2828, 0, 0.6683], ["N", "2a", 0.7004, 0, 0.0034], ["N", "2a", 0.762, 0, 0.6476], ["N", "4b", 0.0329, 0.2643, 0.1804], ["N", "4b", 0.4455, 0.2523, 0.5033]], "relaxed_in": "r²SCAN", "starting_structure": "an ordered model of a disordered alloy, made by putting other elements into a structure from the Materials Project or the Crystallography Open Database and relaxing it with the learned potential PET-OMat"}, "ground_state": {"method": "r²SCAN", "program": "our DFT code", "energy_above_hull_meV_per_atom": 84, "magnetic_order": "none"}, "notes_on_the_results": {"notes": ["VASP then relaxed the perfect cell and six of the defect's structures in HSE06, on the same lattice. The perfect cell's atoms moved by up to 0.01 Å, which gained 0.00 eV, and the defect's structures were given the same moves beforehand. The valence-band top is the perfect cell's highest level, moved by r²SCAN's step from its k-point to the true top. The gap of 5.38 eV is HSE06's by our DFT code on r²SCAN's structure, plus the 0.03 eV by which relaxing widened it at the cell's k-point.", "With r²SCAN, VASP also relaxed the states that are stable or nearly so in a larger supercell, of 128 atoms whose images lie 11.9 Å apart, and corrected them likewise. That changed their energies by −0.01 eV at +1 and −0.03 eV at 0. HSE06 wasn't run in that cell, and its energies at those charges are given the same changes.", "As the Fermi level rises through the gap, the defect's charge goes from +1 to 0. (+1/0) isn't settled: at a charge of 0, the study in r²SCAN, with self-interaction taken out, traps its electron, and the hybrid binds it less than that study does, and by under 0.6 eV if at all, starting from a structure from that study. Whatever that state's energy, the charges +1 and −1 cross 5.14 eV above the valence-band top and 0.24 eV below the conduction-band bottom, so the donor level is at least that deep. It isn't known whether the defect can turn negative.", "Counting from the valence-band top, the study from r²SCAN's energies, in HSE06's gap of 5.35 eV on r²SCAN's structure, has (+1/0) at 4.33 eV. That study's energy at a charge of 0 isn't plain r²SCAN's, whose self-interaction tends to spread a carrier. The trapped electron's energy is taken from its orbital, as calculated in the same structure without that carrier. Not all of that study's levels are settled.", "At a charge of +1, it has 4 N at 2.01 to 2.06 Å, where Sc had 4 N at 2.02 to 2.06 Å.", "The defect's own relaxation in HSE06 gained 0.00 eV at +1, 0.02 eV at −1, 0.01 eV at −2 and 0.01 eV at −3. With self-interaction taken out, the study in r²SCAN traps an electron 1.02 eV from the conduction-band bottom, at a charge of 0. Methods can differ by half an eV or more on such a carrier, even on one structure.", "These further numbers aren't settled. A state at a charge of 0 isn't counted, since a carrier is bound less than in r²SCAN with its self-interaction taken out. If it is counted, then by HSE06's own states, at +1, 0, −1, −2 and −3, (+1/0) lies 0.56 eV below the conduction-band bottom.", "No starting structure put a second electron into the first one's distortion, so a state with two may lie lower than any here, which would deepen its level or add one.", "HSE06 often makes so wide a gap too narrow, by a few tenths of an eV or, in the widest, by over 2 eV, so levels may lie further from one edge or both than is given, and one just inside the true gap may be missed."]}, "run_times": {"this_property": ["Our DFT code, r²SCAN single point (16 atoms, 63 k-points): 8 s on 4 vCPUs (AMD EPYC).", "Our DFT code, HSE06 single point with band energies (16 atoms, 32 k-points, bands at 3 k-points): 47 s on 16 vCPUs (AMD EPYC).", "Our DFT code, r²SCAN single point with band energies (16 atoms, 108 k-points, bands at 4 k-points): 12 s on 4 vCPUs (AMD EPYC).", "Our DFT code, r²SCAN DFPT Γ-point phonons, permittivity and Born charges with their ground state (16 atoms, 63 k-points, 63-point k-mesh for the density and further k-points of its own for the field's response): 95 s on 16 vCPUs (Intel Xeon).", "pydefect, finite-size charge corrections, 37 runs: 1 to 3 s each on 4 vCPUs, summing to 74 s.", "Its runs, timed or not, include those on the perfect crystal, and the semilocal search for the defect's structures."]}}